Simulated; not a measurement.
{"formula": "Cs2LiMnO4", "space_group": "Cmc2_1", "property": "relaxed structure and formation energy", "method": {"name": "r²SCAN+U (U = 1.7 eV on Mn)", "program": "dft", "known_error": "On oxides and halides with a U in our tests, it missed measured formation enthalpies by 0.03 eV per atom and volumes by 1% on average. Its competing phases and elements may have used any of our builds. Put on one zero, their energies agreed within 0.13 meV per atom in nine of ten, but about one magnetic run in fifty ended in another state."}, "notes": ["A learned potential took the relaxation's first steps, and DFT finished it. No distortion of lower symmetry was looked for, except any that an order of spins or orbitals brings, so the crystal may be unstable against one.", "The hull is built from a list of measured and predicted phases of these elements, in the same method. Most of those were relaxed by a learned potential and then loosely by DFT, which in a few left the potential's cell as it was.", "The energies of the metals with a U, and of O₂, F₂ and Cl₂, each have a shift that is fitted to measured formation enthalpies.", "A label such as Cs1 counts that element's sites, in the structure's order.", "The formation energy is relative to bcc Cs, bcc Li, Mn's fitted energy and O₂'s fitted energy.", "Our list of phases has no other structure of this formula, so none was compared.", "In our tests on oxides, the gap in r²SCAN with a U missed measured ones by 0.5 eV on average, and was about as often too wide as too narrow.", "r²SCAN+U can choose the wrong magnetic order, or give one to a crystal that really has none."], "caution": "Some of these results are doubtful; see the notes after them.", "values": {"formation_energy_eV_per_atom": -1.887, "energy_above_hull_meV_per_atom": 0, "band_gap_eV": 2.26, "gap_is_direct": false, "least_direct_gap_eV": 2.33, "density_g_per_cm3": 4.39, "volume_Å3_per_atom": 18.54, "magnetic_order": "antiferromagnetic", "kind_of_order_is_decided_in_this_method": false, "net_moment_μB_per_formula_unit": 0.0, "dimensions_of_bonding": 3, "is_polar": true, "nearest_neighbours_Å": {"Mn–O": 1.69, "Li–O": 1.93, "Cs–O": 3.06}, "neighbours": {"Cs1": "8 O (6 at 3.06 to 3.16 and 2 at 3.63 Å) and 1 Li at 3.44 Å [2 more O at 3.86 Å]", "Cs2": "10 O at 3.06 to 3.80 Å, 3 Li (1 at 3.20 and 2 at 3.71 Å) and 4 Mn (1 at 3.73, 1 at 3.77 and 2 at 3.84 Å) [2 more O at 4.42 Å]", "Li": "4 O (2 at 1.93, 1 at 1.98 and 1 at 2.01 Å) [LiO₄, with angles of 83, 111, 114 and 116°]", "Mn": "4 O (2 at 1.69, 1 at 1.70 and 1 at 1.71 Å) [MnO₄ tetrahedron, angles 102 to 112°]", "O1 and O2": "1 Mn at 1.70 to 1.71 Å, 1 Li at 1.98 to 2.01 Å and 4 Cs at 3.06 to 3.16 Å", "O3": "1 Mn at 1.69 Å, 1 Li at 1.93 Å and 6 Cs at 3.16 to 3.86 Å"}, "shortest_distances_of_other_pairs_Å": {"Li–Mn": 2.57, "Cs–Mn": 3.72, "Cs–Cs": 3.86}, "lowest_mixture_of_other_formulas": [{"formula": "Cs3MnO4", "space_group": "Pnma", "share_of_atoms": 0.625, "formation_energy_eV_per_atom": -1.795, "structure_is_by_analogy": true}, {"formula": "Li2MnO3", "space_group": "C2/m", "share_of_atoms": 0.281, "formation_energy_eV_per_atom": -2.198, "structure_is_from": "the Materials Project"}, {"formula": "CsO2", "space_group": "C2/c", "share_of_atoms": 0.047, "formation_energy_eV_per_atom": -1.056, "structure_is_from": "our own calculations"}, {"formula": "Li2O", "space_group": "Fm-3m", "share_of_atoms": 0.047, "formation_energy_eV_per_atom": -2.031, "structure_is_from": "the Materials Project"}], "energy_above_that_mixture_meV_per_atom": -2}, "structure": {"cell": {"a": 5.985, "b": 12.121, "c": 8.179}, "sites": [["Cs", "4a", 0, 0.0707, 0], ["Cs", "4a", 0, 0.3934, 0.1406], ["Li", "4a", 0, 0.2079, 0.4192], ["Mn", "4a", 0, 0.3017, 0.7005], ["O", "4a", 0, 0.1647, 0.6525], ["O", "4a", 0, 0.3611, 0.5121], ["O", "8b", 0.2339, 0.3366, 0.8036]], "relaxed_in": "r²SCAN+U (U = 1.7 eV on Mn)", "before_relaxation": {"source": "a calculated one from the Materials Project", "space_group": "Cmc2_1", "cell": {"a": 6.08, "b": 12.392, "c": 8.31}, "sites": [["Cs", "4a", 0, 0.0736, 0], ["Cs", "4a", 0, 0.3935, 0.1345], ["Li", "4a", 0, 0.2079, 0.4163], ["Mn", "4a", 0, 0.3014, 0.6972], ["O", "4a", 0, 0.1648, 0.6504], ["O", "4a", 0, 0.3606, 0.5085], ["O", "8b", 0.2341, 0.3365, 0.8001]]}}, "notes_on_the_results": {"notes": ["The lowest orders that were compared lie within 1 meV per magnetic atom of each other, so in this method the crystal would order only below about 10 K, if at all, unless other pairs of spins couple more strongly.", "Through its 4 O, Li shares an edge with 1 Mn, and corners with 2 Mn. Through its 4 O, Mn shares an edge with 1 Li, and corners with 2 Li. That count leaves out Cs.", "The relaxed crystal is itself among the listed phases, one from the Materials Project, and the Materials Project or the COD lists a sample in its space group.", "The magnetic order is undecided, since the lowest states are too close to rank with confidence.", "The gap depends on the order: in r²SCAN+U and on the same k-points, another state, with a net moment of 2.0 μB per formula unit, has a gap that is 0.06 eV narrower.", "Occupations of the d shells' natural orbitals, out of 1 for each spin, with U = 1.7 eV on Mn: Mn, majority 0.99 × 2, 0.49, 0.48 × 2 and minority 0.39 × 2, 0.38, 0.26 × 2.", "The electrons with a U may settle in several states, and this is the lowest that a search found in this cell.", "The band gap is indirect, from the zone-boundary point k = (0, 0, 0.5) to the zone-boundary point k = (0.5, 0.5, 0.5). The least direct gap lies at the zone-boundary point k = (0, 0, 0.5). Here k is in the reciprocal axes of the conventional cell."]}, "run_times": {"relaxation_and_ground_state": ["r²SCAN+U single point, 9 runs (16 atoms): from 14 s (45 k-points, light settings) to 42 s (48 k-points, spin-polarised, light settings) on 4 vCPUs, summing to 3.5 min.", "r²SCAN+U single point (16 atoms, 45 k-points, spin-polarised): 3 s on one H100 GPU.", "r²SCAN+U single point, 9 runs (spin-polarised): from 12 s (32 atoms, 24 k-points, light settings) to 31 s (16 atoms, 160 k-points) on 16 vCPUs (AMD EPYC), summing to 2.5 min.", "r²SCAN+U search for the lowest filling of the orbitals, 2 runs (16 atoms, 12 k-points, spin-polarised, light settings): 24 to 42 s each on 4 vCPUs (Intel Xeon Platinum 8375C).", "r²SCAN+U relaxation (16 atoms, 45 k-points, spin-polarised, 5 steps): 12 s on 16 vCPUs (AMD EPYC).", "r²SCAN+U single point with band energies, 2 runs (16 atoms, 160 k-points, spin-polarised): 29 s (bands at 12 k-points) and 33 s (bands at 62 k-points) on 16 vCPUs.", "Together these used 78 vCPU-minutes and 3 s of an H100."]}}